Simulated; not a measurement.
{"formula": "FrRb5F6", "space_group": "C2/m", "property": "relaxed structure and formation energy", "method": {"name": "r²SCAN", "program": "dft", "known_error": "On oxides and halides in our tests, it missed measured formation enthalpies by 0.07 eV per atom and volumes by 1% on average."}, "notes": ["A learned potential took the relaxation's first steps, and DFT finished it. No distortion of lower symmetry was looked for, except any that an order of spins or orbitals brings, so the crystal may be unstable against one.", "The values with spin–orbit coupling rest on a further run, with no atom moved. All the others leave it out.", "The hull is built from a list of measured and predicted phases of these elements, in the same method. Most of those were relaxed by a learned potential and then loosely by DFT, which in a few left the potential's cell as it was.", "A label such as Rb1 counts that element's sites, in the structure's order.", "The formation energy is relative to bcc Fr (a calculated form, as the solid has never been made), bcc Rb and F₂ molecules.", "Our list of phases has no other structure of this formula, so none was compared.", "Nearly all the compounds of Fr from which the hull is built are copies of like elements' compounds, so a missing competing phase is likelier than usual.", "Francium has no stable isotope, so this crystal is radioactive.", "The gap of a halide in r²SCAN is typically 25 to 35% too narrow, by our tests.", "With spin–orbit coupling a gap in r²SCAN is usually too narrow, so it needn't be nearer the real one than the gap without."], "values": {"formation_energy_eV_per_atom": -2.843, "energy_above_hull_meV_per_atom": 9, "band_gap_eV": 6.0, "gap_is_direct": true, "least_direct_gap_eV": 6.0, "density_g_per_cm3": 4.5, "volume_Å3_per_atom": 23.53, "magnetic_order": "none", "formation_energy_with_spin_orbit_eV_per_atom": -2.844, "band_gap_with_spin_orbit_eV": 5.86, "least_direct_gap_with_spin_orbit_eV": 5.86, "dimensions_of_bonding": 3, "is_polar": false, "nearest_neighbours_Å": {"Rb–F": 2.75, "Fr–F": 2.99}, "neighbours": {"Fr": "6 F at 2.99 Å [FrF₆ octahedron]", "Rb1": "6 F (2 at 2.75 and 4 at 2.89 Å) [RbF₆ octahedron, angles 85 to 95°]", "Rb2": "6 F at 2.85 Å [RbF₆ octahedron, angles 88 to 95°]", "Rb3": "6 F (2 at 2.75, 2 at 2.87 and 2 at 2.89 Å) [RbF₆ octahedron, angles 88 to 95°]", "F1": "5 Rb (1 at 2.75, 2 at 2.85 and 2 at 2.87 Å) and 1 Fr at 2.99 Å", "F2": "5 Rb (1 at 2.75, 2 at 2.85 and 2 at 2.89 Å) and 1 Fr at 2.99 Å"}, "lowest_mixture_of_other_formulas": [{"formula": "RbF", "space_group": "Fm-3m", "share_of_atoms": 0.833, "formation_energy_eV_per_atom": -2.87, "structure_is_from": "the Materials Project"}, {"formula": "FrF", "space_group": "Fm-3m", "share_of_atoms": 0.167, "formation_energy_eV_per_atom": -2.761, "structure_is_by_analogy": true}], "energy_above_that_mixture_meV_per_atom": 9}, "structure": {"cell": {"a": 7.024, "b": 12.157, "c": 7.016, "beta": 109.51}, "sites": [["Fr", "2a", 0, 0, 0], ["Rb", "2d", 0, 0.5, 0.5], ["Rb", "4g", 0, 0.3331, 0], ["Rb", "4h", 0, 0.1653, 0.5], ["F", "4i", 0.2633, 0, 0.7422], ["F", "8j", 0.2392, 0.3252, 0.7426]], "relaxed_in": "r²SCAN", "before_relaxation": {"source": "a guess, made by putting other elements into another crystal's structure, with its cell estimated from like compounds, by learned potentials and a fit to DFT's volumes", "space_group": "C2/m", "cell": {"a": 7.021, "b": 12.15, "c": 7.019, "beta": 109.54}, "sites": [["Fr", "2a", 0, 0, 0], ["Rb", "2d", 0, 0.5, 0.5], ["Rb", "4g", 0, 0.333, 0], ["Rb", "4h", 0, 0.1661, 0.5], ["F", "4i", 0.2589, 0, 0.7438], ["F", "8j", 0.2419, 0.3275, 0.7451]]}}, "notes_on_the_results": {"notes": ["The relaxed crystal is itself among the listed phases, one built by analogy with a form of CsRb₅F₆.", "No moments survive from a start with parallel spins.", "The band gap is direct, at Γ. The valence bands are as high at the zone-boundary point k = (0, 1, 0), to within 0.01 eV. Here k is in the reciprocal axes of the conventional cell."]}, "run_times": {"relaxation_and_ground_state": ["The learned potential PET-MAD, first guess at the structure, which DFT may not use (12 atoms): 16 s on 4 vCPUs (Intel Xeon).", "r²SCAN single point, 3 runs (12 atoms): from 7 s (3×3×3 k-mesh) to 38 s (135 k-points) on 4 vCPUs, summing to 63 s.", "r²SCAN relaxation (12 atoms, 32 k-points, 4 steps): 25 s on 4 vCPUs (Intel Xeon).", "r²SCAN single point with band energies (12 atoms, 36 k-points, bands at 65 k-points): 6 s on 16 vCPUs (Intel Xeon).", "r²SCAN single point with band energies (12 atoms, 36 k-points, bands at 48 k-points): 14 s on 4 vCPUs (AMD EPYC).", "r²SCAN+SOC single point with band energies, 2 runs (12 atoms, 3×3×3 k-mesh): 32 s (bands at 11 k-points) and 4.4 min (with a search for the band edges over many further k-points) on 16 vCPUs.", "Together these used 89 vCPU-minutes."]}}